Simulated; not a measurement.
{"formula": "SbB2O4F", "space_group": "P3_2", "property": "band gap under pressure", "method": {"name": "r²SCAN, from cells of slightly less and more volume with the shape and atoms relaxed, at 0 K", "program": "dft", "known_error": "In our tests of r²SCAN on nine mostly stiff crystals without moments, the gap's dE/d ln V was on average 1.0 eV from the measured one and its dE/dP 7 meV per GPa, though a soft crystal's error per GPa can be many times that."}, "notes": ["The slopes leave out spin–orbit coupling, which can change them.", "The remaining notes are on the crystal's structure and ground state.", "The gap in r²SCAN is typically 20 to 30% too narrow, by our tests.", "With spin–orbit coupling a gap in r²SCAN is usually too narrow, so it needn't be nearer the real one than the gap without."], "caution": "Some of these results are doubtful; see the notes after them.", "values": {"gap_slope_with_pressure_meV_per_GPa": 12.8, "gap_slope_with_log_volume_eV": -0.98, "least_direct_gap_slope_with_log_volume_eV": -0.98, "hydrostatic_bulk_modulus_GPa": 76.5}, "structure": {"cell": {"a": 6.771, "c": 6.382}, "sites": [["Sb", "3a", 0.0338, 0.2754, 0], ["B", "3a", 0.0331, 0.3039, 0.4401], ["B", "3a", 0.5434, 0.3077, 0.993], ["O", "3a", 0.0711, 0.9003, 0.6349], ["O", "3a", 0.3132, 0.1435, 0.9247], ["O", "3a", 0.4546, 0.0521, 0.6129], ["O", "3a", 0.5547, 0.2884, 0.2202], ["F", "3a", 0.2252, 0.4737, 0.5441]], "relaxed_in": "r²SCAN", "starting_structure": "a guess, made by putting other elements into another crystal's structure, and relaxing or resizing it with learned potentials"}, "ground_state": {"method": "r²SCAN", "program": "dft", "energy_above_hull_meV_per_atom": 8, "band_gap_eV": 4.82, "band_gap_with_spin_orbit_eV": 4.68, "magnetic_order": "none"}, "notes_on_the_results": {"notes": ["With 2% less and more volume (steps of 0.02 in ln V), and the shape and atoms relaxed, the pressure changes by +1.66 and −1.40 GPa, which is a bulk modulus of 76.5 GPa. Each 1% of volume changes a by 0.40% and c by 0.19%.", "The r²SCAN gap changes by +16 meV when squeezed and by −23 meV when stretched, so dE/d ln V is −0.98 eV and dE/dP is 12.8 meV per GPa.", "The least direct gap changes by +17 meV when squeezed and by −22 meV when stretched, so its dE/d ln V is −0.98 eV and its dE/dP is 12.8 meV per GPa.", "A slope of under 1 eV in the volume is within the method's error, so even its sign is unsure."]}, "run_times": {"this_property": ["r²SCAN relaxation in a fixed cell, 5 runs (24 atoms, 150 k-points): from 11 s (2 steps) to 26 s (7 steps) on 16 vCPUs (AMD EPYC), summing to 1.7 min.", "r²SCAN single point with band energies, 3 runs (24 atoms, 4×4×4 k-mesh): from 9 s (bands at 23 k-points) to 12 s (bands at 40 k-points) on 16 vCPUs (AMD EPYC), summing to 30 s.", "Together these used 35 vCPU-minutes."]}}